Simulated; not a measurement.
{"formula": "NbVCAs", "space_group": "P-3m1", "property": "Bader charges", "method": {"name": "r²SCAN, with Bader's analysis of the density", "program": "our DFT code", "known_error": "In our tests on over 100 crystals, our DFT code's and VASP's mean charges of an element differed by 0.01 e in the median, and by about 0.3 e at most, in perchlorates, where our DFT code's match a calculation with all the electrons."}, "notes": ["Sites are numbered by element in the order of the structure's list, and are given only where an element's atoms differ by 0.05 e or more.", "A Bader charge is not an oxidation state: in a salt it's usually smaller, and in an alloy it also counts how the atoms share the space.", "Our own script averages the atoms' charges, and gives any maximum of the density on a bond between two like atoms of a non-metal or metalloid to those atoms.", "Electrons between the atoms, as in an electride, count as an atom's unless the density has a maximum there."], "structure": {"cell": {"a": 3.234, "c": 11.564}, "sites": [["Nb", "2d", "1/3", "2/3", 0.1008], ["V", "2d", "1/3", "2/3", 0.4147], ["C", "1a", 0, 0, 0], ["C", "1b", 0, 0, 0.5], ["As", "2d", "1/3", "2/3", 0.7346]], "relaxed_in": "r²SCAN", "starting_structure": "a calculated one from the Open Quantum Materials Database"}, "values": {"mean_charges_e": {"Nb": 1.48, "V": 1.35, "C": -1.81, "As": -1.02}, "charges_of_unlike_sites_e": {"C1": -1.87, "C2": -1.75}, "mean_basin_volumes_Å3": {"Nb": 12.3, "V": 8.9, "C": 11.7, "As": 19.6}}, "ground_state": {"method": "r²SCAN", "program": "our DFT code", "energy_above_hull_meV_per_atom": 52, "magnetic_order": "none"}, "run_times": {"this_property": ["Our DFT code, r²SCAN single point with Bader charges (8 atoms, 972 k-points): 19 s on 4 vCPUs (Intel Xeon)."]}}